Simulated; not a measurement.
{"formula": "Cu6TiNbSe8", "space_group": "P-42m", "property": "band gap", "method": {"name": "HSE06, without phonons or spin–orbit coupling", "program": "dft", "known_error": "In our tests HSE06 left no gap in two magnets that are measured to have one of about 1 eV or more."}, "notes": ["The calculation keeps the crystal's symmetry, so it could miss a gap that needs orbitals or charges to order, or atoms to pair."], "caution": "Some of these results are doubtful; see the notes after them.", "values": {"band_gap_eV": 0.0, "sizes_of_the_largest_moments_within_atomic_spheres_μB": {"Cu": 0.14}}, "structure": {"cell": {"a": 5.652, "c": 11.317}, "sites": [["Cu", "2e", 0.5, 0, 0], ["Cu", "2f", 0.5, 0, 0.5], ["Cu", "2g", 0, 0, 0.2496], ["Ti", "1a", 0, 0, 0], ["Nb", "1c", 0, 0, 0.5], ["Se", "4n", 0.2458, 0.2458, 0.123], ["Se", "4n", 0.2497, 0.2497, 0.6248]], "relaxed_in": "r²SCAN", "starting_structure": "a guess, made by putting other elements into another crystal's structure, and relaxing or resizing it with learned potentials"}, "ground_state": {"method": "r²SCAN", "program": "dft", "energy_above_hull_meV_per_atom": 2, "band_gap_eV": 0.0, "magnetic_order": "ferromagnetic", "kind_of_order_is_decided_in_this_method": false}, "notes_on_the_results": {"notes": ["It isn't counted as a half-metal in HSE06: the majority spin has a gap of 2.32 eV, but the Fermi level lies at or beyond its lower edge.", "HSE06's run for the gap ends with other moments than the ground state's: the net moment per formula unit goes from 0.43 to 0.98 μB.", "The remaining notes are on the crystal's structure and ground state.", "The magnetic order is undecided, since no order with opposed spins was tried. DFT often gives a metal weak moments that the real one lacks, so this one's may not be real.", "The ground state's Fermi level lies about 0.3 eV below a gap of about 1.4 eV, with 1 hole between them for every 16 atoms."]}, "run_times": {"this_property": ["HSE06 single point with band energies (16 atoms, 75 k-points, bands at 8 k-points, spin-polarised): 5.0 min on 32 vCPUs (Intel Xeon).", "PBEsol+U single point (16 atoms, 8 k-points, spin-polarised): 16 s on 4 vCPUs (Intel Xeon).", "HSE06 single point (16 atoms, 75 k-points, spin-polarised): 8.6 min on 16 vCPUs (Intel Xeon).", "Together these used 5.0 vCPU-hours."]}}